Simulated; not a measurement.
{"formula": "Mn4Cr3Se8", "space_group": "R-3m", "property": "magnetic ground state among collinear orders", "method": {"name": "r²SCAN", "program": "dft", "known_error": "On metals of V to Ni other than oxides and halides in our tests, it told rightly whether a magnet has a net moment or is an antiferromagnet in 82 of 96, made strong magnets' net moments 14% too large on average, and gave moments to 13 of 22 that have no magnetic order. Its competing phases and elements may have used any of our builds. Put on one zero, their energies agreed within 0.13 meV per atom in nine of ten, but about one magnetic run in fifty ended in another state."}, "notes": ["The moments are spins alone, and a site's is that within a sphere whose radius is about 0.4 of its atom's shortest bond.", "A label such as Mn1 counts that element's sites, in the structure's order.", "The polarisation is averaged over about 0.1 eV.", "Moments that are too large can reverse the polarisation's sign, as they do in iron.", "In our tests r²SCAN made most magnetic metals' net moments too large, a few by over half. A weak moment can be several times too large, and even a large one may not be real.", "Without a U, r²SCAN can turn an insulating sulfide or selenide with moments into a metal, as r²SCAN did GaV₄S₈ in our tests, though most such metals had no gap in HSE06 either.", "r²SCAN puts the magnetic metals Cr, Fe and Co too low in energy beside many of their compounds, so this crystal's energy above the hull may be too high."], "caution": "Some of these results are doubtful; see the notes after them.", "values": {"magnetic_order": "ferrimagnetic", "kind_of_order_is_decided_in_this_method": false, "net_moment_μB_per_formula_unit": 9.95, "magnetisation_T": 0.36, "site_moments_μB": {"Mn1": -4.43, "Mn2": -4.35, "Mn3": 4.15, "Cr": 3.22, "Se1": -0.08, "Se2": -0.08}, "spin_polarisation_at_fermi_level_percent": 93, "list_of_orders": [{"order": "the ground state's order (spins opposed in all of the Mn2–Mn3 pairs at 2.66 Å, all of the Cr–Mn2 pairs at 3.77 Å, all of the Cr–Mn1 pairs at 3.89 Å and none of the Mn1–Mn2 pairs at 5.41 Å)", "energy_meV_per_magnetic_atom": -51}, {"order": "spins opposed in all of the Mn2–Mn3 pairs at 2.66 Å, all of the Cr–Mn2 pairs at 3.77 Å, none of the Cr–Mn1 pairs at 3.89 Å and all of the Mn1–Mn2 pairs at 5.41 Å", "energy_meV_per_magnetic_atom": -45}, {"order": "spins opposed in all of the Mn2–Mn3 pairs at 2.66 Å, none of the Cr–Mn2 pairs at 3.77 Å, none of the Cr–Mn1 pairs at 3.89 Å and none of the Mn1–Mn2 pairs at 5.41 Å", "energy_meV_per_magnetic_atom": -40}, {"order": "parallel spins", "energy_meV_per_magnetic_atom": 0}, {"order": "Cr opposed to Mn (spins opposed in none of the Mn2–Mn3 pairs at 2.66 Å, all of the Cr–Mn2 pairs at 3.77 Å, all of the Cr–Mn1 pairs at 3.89 Å and none of the Mn1–Mn2 pairs at 5.41 Å)", "energy_meV_per_magnetic_atom": 33}]}, "structure": {"cell": {"a": 7.516, "c": 19.537}, "sites": [["Mn", "3a", 0, 0, 0], ["Mn", "3b", 0, 0, 0.5], ["Mn", "6c", 0, 0, 0.3591], ["Cr", "9d", 0.5, 0, 0.5], ["Se", "6c", 0, 0, 0.2334], ["Se", "18h", 0.1611, 0.8389, 0.0881]], "relaxed_in": "r²SCAN", "starting_structure": "a calculated one from the Alexandria database"}, "ground_state": {"method": "r²SCAN", "program": "dft", "energy_above_hull_meV_per_atom": 76}, "notes_on_the_results": {"notes": ["By their coarse meshes of k-points, the list's energies can be several meV off.", "The magnetic order is undecided, since the lowest states are too close to rank with confidence. One of them has a net moment of 20.0 μB per formula unit, and the values are for another. Spins are opposed in all of the Mn2–Mn3 pairs at 2.75 Å and in none of the Cr–Cr pairs at 3.76 Å. The pairs that Se bridges at over 140° are Mn–Se–Mn at 5.43 Å (175°), all parallel.", "This is the lowest state found from 25 collinear starts. The list's distances and energies, per Mn or Cr atom, are from rougher runs with fewer k-points, on the structure relaxed from parallel spins. With the two compared states relaxed and with the full k-points, this state lies 61 meV per Mn or Cr atom below parallel spins. The list leaves out further states, from −37 up.", "The Mn ions lie on a symmetry axis and, by a rough count from the net moment, may have their d level partly filled, and no run started from a Jahn–Teller distortion that alternates from ion to ion. So r²SCAN could have missed a gap that needs such a distortion, or an order of the orbitals or charges.", "It isn't a half-metal: the minority spin has a gap of 0.24 eV, but the Fermi level lies 0.29 eV above it."]}}